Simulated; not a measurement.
{"material": "NbNi₃ on In₂AsP(110)", "family": "metallic compounds on III–V and II–VI semiconductors", "design": {"semiconductor": "In2AsP", "face": "(110)", "contact": "NbNi3"}, "name": "NbNi₃ on In₂AsP(110)", "semiconductor": "In2AsP", "semiconductor_face": "(110)", "contact": "NbNi3", "contact_structure": "relaxed from COD 1522733", "contact_space_group": "Pmmn", "spin": "none, so any magnetic order is left out", "terminating_element": null, "segregated_element": null, "method": "Periodic cells of alternating semiconductor and contact, each with two interfaces and its own orientation of the contact, which takes the strain. The learned potential PET-MAD chose each cell's endings and arrangement. Our DFT code then relaxed all but the semiconductor's middle in r²SCAN (PAW, 480 eV). A barrier joins r²SCAN's Fermi level to the bulk's HSE06 band edges through the electrostatic potential in that middle, with spin–orbit coupling in the valence edge. It and the interface energy are means of the cell's two interfaces. The interface energy is against the bulk semiconductor and the strained contact, whose strain energy is the learned potential's, at the chemical potentials given, which are in the middle of any range that is left free, and against the pure element for any added atoms. That with no reservoir has each cell at the potentials that favour it least, of those that the two crystals allow with the difference between the two mixed elements held as given. A relaxation has settled once its forces are under 0.12 eV/Å and the next step promises under 0.03 eV, or once they are under 0.35 eV/Å and two steps have gained under 0.03 eV.", "check_against_measurements": {"summary": "This method failed its comparison with measurements on such contacts. Against 47 published barriers of cleanly laid contacts on III–V crystals, nearly all pure metals and two on an antimony-covered face, it was 0.30 eV off (root mean square), and 0.19 eV too low on average. The difference between two contacts on one crystal was 0.22 eV off, which is worse than the 0.17 eV of predicting none, though the difference between two semiconductors under one metal did beat that. These compounds, the ordered alloys and interface energies are unchecked. So these values are this method's, and aren't known to be a real contact's.", "properties": {}}, "notes": ["arsenic's chemical potential is against its layers as r²SCAN relaxed them, which lie much further apart than in grey arsenic", "every interface is clean and at 0 K; the search lets the outer 3 to 4 Å of each crystal mix, which for a reactive metal can take up most or all of the contact, as that may be only 11 Å thick", "the search is short and can miss the lowest arrangement, and the barriers have no image lowering or band bending", "the k-mesh is shifted to leave out the zone's centre, so states at a band's very edge aren't sampled; a negative barrier means that the Fermi level lies in the band, and its size is rough", "VASP supplied the band edges' small steps from the k-mesh to the true extrema, and the spin–orbit shift", "the two mixed elements' chemical potentials differ as the energies of formation of InAs and InP do, or as nearly as the contact allows", "In₂AsP is an ordered crystal, which stands for the alloy with equal parts"], "caution": "Some of these results are doubtful; see the notes after them.", "electron_barrier_eV": -0.11, "hole_barrier_eV": 0.86, "hse06_band_gap_eV": 0.75, "interface_energy_J_per_m2": 0.6, "interface_energy_with_no_reservoir_J_per_m2": 0.91, "values_are": "means over the cells", "cells_without_a_result": 0, "barrier_standard_error_eV": 0.14, "barrier_standard_error_is": "from the 0.14 eV by which such a contact's cells usually scatter", "chemical_potentials_against_the_elements_eV": {"In": -0.37, "As": -0.39, "P": -0.37, "Nb": -0.56, "Ni": -0.19}, "cells": [{"contact_face": "(010)", "contact_strains_percent": [4.9, -4.2], "area_angstrom2": 76.5, "formula": "As19In39Nb24Ni80P24", "electron_barrier_eV": -0.11, "hole_barrier_eV": 0.86, "interface_energy_J_per_m2": 0.6, "rough_electron_barriers_at_the_semiconductors_upper_and_lower_faces_from_the_field_in_its_middle_eV": [-0.19, -0.04], "k_mesh": [4, 2, 1], "largest_force_eV_per_angstrom": 0.039, "relaxation_settled": true, "thickest_mixed_layer_angstrom": 1.5, "contact_atoms": 104, "contact_atoms_over_3.6_angstrom_from_the_semiconductors": 70, "structure_from_the_learned_potential": {"lattice_angstrom": [[0.0, 6.001, 0.0], [-12.744, 0.0, 0.0], [1.881, -2.835, 44.096]], "species": ["Ni", "Ni", "Ni", "Ni", "Ni", "Ni", "Ni", "Ni", "Nb", "Ni", "Nb", "Ni", "Nb", "Nb", "Ni", "Ni", "P", "Ni", "Ni", "Ni", "Ni", "Ni", "Ni", "Ni", "P", "P", "Ni", "P", "In", "P", "In", "In", "In", "As", "In", "As", "In", "As", "P", "In", "P", "In", "P", "In", "As", "As", "As", "In", "In", "In", "In", "P", "In", "P", "In", "P", "As", "As", "As", "In", "In", "In", "In", "P", "In", "P", "In", "P", "As", "As", "As", "In", "In", "In", "In", "P", "In", "P", "In", "P", "As", "In", "In", "As", "In", "As", "P", "In", "In", "In", "P", "P", "In", "As", "As", "As", "In", "In", "In", "In", "In", "As", "P", "P", "P", "P", "Ni", "Ni", "Ni", "Ni", "Ni", "Ni", "Ni", "Ni", "Ni", "Ni", "Ni", "Nb", "Ni", "Nb", "Nb", "Nb", "Ni", "Ni", "Ni", "Ni", "Ni", "Ni", "Ni", "Ni", "Ni", "Ni", "Ni", "Ni", "Nb", "Nb", "Nb", "Nb", "Ni", "Ni", "Ni", "Ni", "Ni", "Ni", "Ni", "Ni", "Ni", "Ni", "Ni", "Ni", "Nb", "Nb", "Nb", "Nb", "Ni", "Ni", "Ni", "Ni", "Ni", "Ni", "Ni", "Ni", "Ni", "Ni", "Ni", "Ni", "Nb", "Nb", "Nb", "Nb", "Ni", "Ni", "Ni", "Ni", "Ni", "Ni", "Ni", "Ni", "Ni", "Ni", "Ni", "Ni", "Nb", "Nb", "Nb", "Nb"], "cartesian_positions_angstrom": [[-11.747, 0.369, -15.934], [-8.492, 3.405, -15.939], [-5.318, 0.41, -15.911], [-9.037, 0.954, -15.892], [-12.25, 3.922, -15.874], [-5.845, 3.966, -15.906], [-2.174, 3.442, -15.858], [-2.672, 0.939, -15.849], [-6.873, 1.906, -14.748], [-4.246, 2.372, -14.693], [-9.932, 4.88, -14.621], [-10.793, 2.243, -14.615], [-0.631, 1.935, -14.583], [-3.774, 4.965, -14.598], [-7.386, 5.426, -14.581], [-1.136, 5.363, -14.541], [-11.81, 0.115, -13.683], [-8.998, 1.144, -13.385], [-12.167, 3.929, -13.352], [-8.213, 3.454, -13.336], [-5.787, 3.906, -13.326], [-2.105, 3.473, -13.229], [-5.336, 0.685, -13.186], [-2.691, 0.967, -13.162], [-10.191, 3.087, -12.66], [-4.112, 2.617, -12.564], [-11.734, 1.703, -12.181], [-6.926, 2.056, -12.114], [-7.613, 5.482, -11.908], [-1.113, 2.106, -11.804], [-0.995, 5.424, -11.76], [-4.073, 5.22, -11.606], [-10.734, 2.907, -9.89], [-8.545, 4.55, -9.607], [-6.528, 2.878, -9.558], [-12.72, 4.645, -9.485], [-1.935, 2.9, -9.388], [-4.234, 4.211, -9.282], [-10.592, 1.619, -7.55], [-8.553, 0.048, -7.442], [-6.404, 1.442, -7.443], [-4.268, 0.039, -7.412], [-2.107, 1.412, -7.359], [-12.655, 0.131, -7.352], [-8.496, 4.501, -5.309], [-4.248, 4.501, -5.309], [-12.744, 4.501, -5.309], [-10.62, 2.953, -5.309], [-6.372, 2.953, -5.309], [-2.124, 2.953, -5.309], [-8.496, 0.047, -3.186], [-10.62, 1.5, -3.186], [-4.248, 0.047, -3.186], [-6.372, 1.5, -3.186], [-12.744, 0.047, -3.186], [-2.124, 1.5, -3.186], [-8.496, 4.501, -1.062], [-4.248, 4.501, -1.062], [-12.744, 4.501, -1.062], [-10.62, 2.953, -1.062], [-6.372, 2.953, -1.062], [-2.124, 2.953, -1.062], [-8.496, 0.047, 1.062], [-10.62, 1.5, 1.062], [-4.248, 0.047, 1.062], [-6.372, 1.5, 1.062], [-12.744, 0.047, 1.062], [-2.124, 1.5, 1.062], [-8.496, 4.501, 3.186], [-4.248, 4.501, 3.186], [-12.744, 4.501, 3.186], [-10.62, 2.953, 3.186], [-6.372, 2.953, 3.186], [-2.124, 2.953, 3.186], [-8.496, 0.047, 5.309], [-10.62, 1.5, 5.309], [-4.248, 0.047, 5.309], [-6.372, 1.5, 5.309], [-12.744, 0.047, 5.309], [-2.124, 1.5, 5.309], [-8.492, 4.46, 7.396], [-10.635, 2.961, 7.402], [-6.358, 2.94, 7.44], [-0.027, 4.496, 7.442], [-2.142, 2.944, 7.447], [-4.242, 4.51, 7.454], [-10.624, 1.398, 9.462], [-0.084, 0.115, 9.497], [-8.49, 5.973, 9.513], [-4.207, 0.092, 9.548], [-6.388, 1.417, 9.552], [-2.142, 1.608, 9.681], [-10.785, 2.948, 11.428], [-8.508, 4.289, 11.528], [-4.307, 4.513, 11.636], [-12.713, 4.66, 11.654], [-6.292, 2.829, 11.661], [-2.09, 3.062, 11.915], [-8.604, 5.422, 13.839], [-5.161, 5.188, 14.023], [-11.682, 5.205, 14.048], [-11.687, 2.304, 14.08], [-5.607, 2.285, 14.259], [-2.353, 5.577, 14.394], [-2.016, 2.284, 14.5], [-8.428, 2.042, 14.621], [-3.867, 1.206, 15.257], [-0.522, 0.769, 15.344], [-7.165, 3.93, 15.388], [-6.71, 0.666, 15.435], [-0.921, 4.092, 15.461], [-9.866, 3.571, 15.454], [-10.309, 1.044, 15.464], [-3.463, 3.675, 15.491], [-5.079, 5.19, 16.712], [-11.492, 5.163, 16.7], [-1.909, 2.195, 16.777], [-11.967, 2.619, 16.778], [-8.245, 2.137, 16.793], [-5.556, 2.617, 16.815], [-8.756, 5.534, 16.808], [-2.438, 5.623, 16.89], [-0.28, 0.606, 17.998], [-9.853, 3.566, 18.012], [-6.653, 0.577, 18.019], [-10.347, 1.092, 18.007], [-7.152, 4.09, 18.041], [-3.48, 3.588, 18.054], [-3.983, 1.132, 18.053], [-0.776, 4.121, 18.053], [-11.92, 2.519, 19.298], [-8.744, 5.515, 19.298], [-5.57, 2.525, 19.327], [-2.367, 5.526, 19.359], [-8.21, 2.06, 19.335], [-5.026, 5.081, 19.283], [-1.826, 2.08, 19.321], [-11.391, 5.076, 19.265], [-10.355, 1.105, 20.564], [-7.168, 4.116, 20.575], [-3.982, 1.116, 20.579], [-0.778, 4.114, 20.582], [-9.842, 3.576, 20.582], [-6.65, 0.57, 20.59], [-3.47, 3.574, 20.596], [-0.266, 0.574, 20.581], [-8.26, 2.162, 21.854], [-5.066, 5.163, 21.845], [-1.875, 2.162, 21.853], [-11.435, 5.159, 21.846], [-11.982, 2.614, 21.854], [-8.808, 5.616, 21.856], [-5.621, 2.618, 21.859], [-2.427, 5.617, 21.86], [-9.837, 3.572, 23.114], [-6.653, 0.573, 23.11], [-3.459, 3.569, 23.111], [-0.267, 0.57, 23.115], [-10.356, 1.11, 23.133], [-7.174, 4.114, 23.129], [-3.98, 1.116, 23.126], [-0.786, 4.112, 23.133], [-11.93, 2.524, 24.399], [-8.752, 5.525, 24.392], [-5.567, 2.527, 24.388], [-2.369, 5.522, 24.383], [-8.207, 2.066, 24.394], [-5.015, 5.066, 24.369], [-1.82, 2.065, 24.389], [-11.384, 5.064, 24.399], [-10.359, 1.11, 25.668], [-7.17, 4.11, 25.652], [-3.979, 1.121, 25.636], [-0.787, 4.108, 25.66], [-9.837, 3.566, 25.673], [-6.648, 0.573, 25.655], [-3.452, 3.568, 25.656], [-0.267, 0.573, 25.682], [-8.251, 2.154, 26.958], [-5.049, 5.164, 26.883], [-1.877, 2.161, 26.946], [-11.448, 5.156, 26.972], [-12.002, 2.609, 26.964], [-8.805, 5.618, 26.938], [-5.613, 2.621, 26.947], [-2.419, 5.628, 26.889]]}, "structure_relaxed_in_r2scan": {"lattice_angstrom": [[0.0, 6.001, 0.0], [-12.744, 0.0, 0.0], [1.872, -2.85, 44.096]], "species": ["Ni", "Ni", "Ni", "Ni", "Ni", "Ni", "Ni", "Ni", "Nb", "Ni", "Nb", "Ni", "Nb", "Nb", "Ni", "Ni", "P", "Ni", "Ni", "Ni", "Ni", "Ni", "Ni", "Ni", "P", "P", "Ni", "P", "In", "P", "In", "In", "In", "As", "In", "As", "In", "As", "P", "In", "P", "In", "P", "In", "As", "As", "As", "In", "In", "In", "In", "P", "In", "P", "In", "P", "As", "As", "As", "In", "In", "In", "In", "P", "In", "P", "In", "P", "As", "As", "As", "In", "In", "In", "In", "P", "In", "P", "In", "P", "As", "In", "In", "As", "In", "As", "P", "In", "In", "In", "P", "P", "In", "As", "As", "As", "In", "In", "In", "In", "In", "As", "P", "P", "P", "P", "Ni", "Ni", "Ni", "Ni", "Ni", "Ni", "Ni", "Ni", "Ni", "Ni", "Ni", "Nb", "Ni", "Nb", "Nb", "Nb", "Ni", "Ni", "Ni", "Ni", "Ni", "Ni", "Ni", "Ni", "Ni", "Ni", "Ni", "Ni", "Nb", "Nb", "Nb", "Nb", "Ni", "Ni", "Ni", "Ni", "Ni", "Ni", "Ni", "Ni", "Ni", "Ni", "Ni", "Ni", "Nb", "Nb", "Nb", "Nb", "Ni", "Ni", "Ni", "Ni", "Ni", "Ni", "Ni", "Ni", "Ni", "Ni", "Ni", "Ni", "Nb", "Nb", "Nb", "Nb", "Ni", "Ni", "Ni", "Ni", "Ni", "Ni", "Ni", "Ni", "Ni", "Ni", "Ni", "Ni", "Nb", "Nb", "Nb", "Nb"], "cartesian_positions_angstrom": [[-11.744, 0.356, -15.942], [-8.478, 3.422, -15.947], [-5.308, 0.429, -15.931], [-9.031, 0.974, -15.896], [-12.252, 3.919, -15.893], [-5.825, 3.982, -15.897], [-2.168, 3.446, -15.885], [-2.669, 0.946, -15.855], [-6.864, 1.921, -14.741], [-4.224, 2.356, -14.68], [-9.926, 4.892, -14.637], [-10.821, 2.199, -14.621], [-0.651, 1.95, -14.579], [-3.765, 4.976, -14.6], [-7.37, 5.433, -14.597], [-1.12, 5.368, -14.551], [-11.807, 0.144, -13.698], [-8.953, 1.174, -13.363], [-12.152, 3.958, -13.371], [-8.218, 3.478, -13.333], [-5.783, 3.933, -13.322], [-2.106, 3.489, -13.235], [-5.357, 0.672, -13.178], [-2.696, 0.974, -13.124], [-10.192, 3.061, -12.72], [-4.132, 2.604, -12.544], [-11.762, 1.736, -12.17], [-6.921, 2.086, -12.106], [-7.571, 5.49, -11.923], [-1.148, 2.103, -11.777], [-0.99, 5.411, -11.77], [-4.074, 5.213, -11.617], [-10.759, 2.87, -9.899], [-8.57, 4.536, -9.638], [-6.538, 2.878, -9.559], [-12.724, 4.643, -9.479], [-1.931, 2.904, -9.385], [-4.234, 4.203, -9.281], [-10.588, 1.613, -7.525], [-8.552, 0.027, -7.465], [-6.411, 1.444, -7.432], [-4.271, 0.042, -7.422], [-2.109, 1.416, -7.349], [-12.656, 0.129, -7.361], [-8.496, 4.501, -5.309], [-4.248, 4.501, -5.309], [-12.744, 4.501, -5.309], [-10.62, 2.953, -5.309], [-6.372, 2.953, -5.309], [-2.124, 2.953, -5.309], [-8.496, 0.047, -3.186], [-10.62, 1.5, -3.186], [-4.248, 0.047, -3.186], [-6.372, 1.5, -3.186], [-12.744, 0.047, -3.186], [-2.124, 1.5, -3.186], [-8.496, 4.501, -1.062], [-4.248, 4.501, -1.062], [-12.744, 4.501, -1.062], [-10.62, 2.953, -1.062], [-6.372, 2.953, -1.062], [-2.124, 2.953, -1.062], [-8.496, 0.047, 1.062], [-10.62, 1.5, 1.062], [-4.248, 0.047, 1.062], [-6.372, 1.5, 1.062], [-12.744, 0.047, 1.062], [-2.124, 1.5, 1.062], [-8.496, 4.501, 3.186], [-4.248, 4.501, 3.186], [-12.744, 4.501, 3.186], [-10.62, 2.953, 3.186], [-6.372, 2.953, 3.186], [-2.124, 2.953, 3.186], [-8.496, 0.047, 5.309], [-10.62, 1.5, 5.309], [-4.248, 0.047, 5.309], [-6.372, 1.5, 5.309], [-12.744, 0.047, 5.309], [-2.124, 1.5, 5.309], [-8.488, 4.467, 7.392], [-10.634, 2.969, 7.412], [-6.354, 2.945, 7.448], [-0.025, 4.503, 7.436], [-2.138, 2.943, 7.461], [-4.239, 4.515, 7.451], [-10.613, 1.415, 9.46], [-0.067, 0.113, 9.515], [-8.486, 5.98, 9.516], [-4.199, 0.084, 9.568], [-6.379, 1.425, 9.545], [-2.134, 1.612, 9.682], [-10.759, 2.93, 11.473], [-8.5, 4.315, 11.534], [-4.287, 4.496, 11.646], [-12.698, 4.651, 11.664], [-6.295, 2.832, 11.677], [-2.064, 3.04, 11.949], [-8.595, 5.446, 13.862], [-5.176, 5.23, 14.016], [-11.652, 5.212, 14.064], [-11.674, 2.295, 14.077], [-5.584, 2.35, 14.282], [-2.328, 5.61, 14.369], [-2.028, 2.238, 14.52], [-8.408, 2.084, 14.596], [-3.89, 1.199, 15.274], [-0.507, 0.752, 15.351], [-7.127, 3.97, 15.403], [-6.707, 0.688, 15.422], [-0.92, 4.117, 15.445], [-9.878, 3.568, 15.433], [-10.28, 1.038, 15.448], [-3.481, 3.673, 15.426], [-5.096, 5.191, 16.726], [-11.504, 5.167, 16.711], [-1.908, 2.212, 16.778], [-11.969, 2.614, 16.78], [-8.257, 2.173, 16.785], [-5.562, 2.612, 16.839], [-8.762, 5.529, 16.806], [-2.445, 5.618, 16.875], [-0.281, 0.603, 18.0], [-9.873, 3.562, 18.015], [-6.666, 0.573, 18.02], [-10.348, 1.096, 18.02], [-7.156, 4.092, 18.065], [-3.478, 3.591, 18.046], [-3.979, 1.142, 18.053], [-0.778, 4.134, 18.065], [-11.923, 2.515, 19.304], [-8.746, 5.507, 19.301], [-5.574, 2.512, 19.338], [-2.367, 5.523, 19.357], [-8.213, 2.058, 19.333], [-5.02, 5.078, 19.279], [-1.825, 2.079, 19.314], [-11.394, 5.079, 19.267], [-10.355, 1.109, 20.562], [-7.172, 4.117, 20.573], [-3.979, 1.121, 20.572], [-0.777, 4.117, 20.575], [-9.847, 3.575, 20.582], [-6.657, 0.568, 20.594], [-3.469, 3.577, 20.592], [-0.271, 0.573, 20.584], [-8.265, 2.173, 21.852], [-5.066, 5.178, 21.843], [-1.879, 2.172, 21.852], [-11.44, 5.172, 21.845], [-11.982, 2.622, 21.859], [-8.805, 5.623, 21.862], [-5.619, 2.63, 21.865], [-2.425, 5.626, 21.857], [-9.84, 3.571, 23.112], [-6.657, 0.569, 23.105], [-3.46, 3.572, 23.102], [-0.274, 0.568, 23.109], [-10.356, 1.109, 23.138], [-7.178, 4.111, 23.136], [-3.979, 1.118, 23.125], [-0.787, 4.11, 23.136], [-11.938, 2.513, 24.394], [-8.756, 5.515, 24.395], [-5.575, 2.51, 24.388], [-2.372, 5.51, 24.383], [-8.207, 2.059, 24.39], [-5.016, 5.057, 24.362], [-1.823, 2.058, 24.384], [-11.388, 5.058, 24.394], [-10.361, 1.113, 25.659], [-7.169, 4.112, 25.652], [-3.984, 1.124, 25.631], [-0.793, 4.109, 25.654], [-9.844, 3.569, 25.685], [-6.652, 0.57, 25.663], [-3.459, 3.566, 25.652], [-0.272, 0.567, 25.682], [-8.259, 2.159, 26.944], [-5.056, 5.166, 26.872], [-1.891, 2.164, 26.938], [-11.456, 5.145, 26.961], [-12.012, 2.607, 26.954], [-8.805, 5.618, 26.934], [-5.615, 2.629, 26.951], [-2.426, 5.633, 26.882]]}}], "notes_on_the_results": {"notes": ["in cell 1 the two interfaces together are rich in the semiconductor's anions, as the search could choose among a face's endings and add atoms; a real contact with fewer to draw on could have another barrier", "at electron barriers under 0.10 eV the Fermi level is inside r²SCAN's own conduction band, whose electrons may hold the barrier up", "in its cell the two crystals have mixed, so the interface isn't abrupt: the barrier there is that of the mixed layer found, and not of the contact's own crystal and face, and the interface energy includes the heat of that reaction, as far as this thin cell and short search let it go", "the search could add or remove atoms at the chemical potentials given, as if from a reservoir, and the interface energy includes what that gained; had the two crystals been their only source, with pure elements left over or the alloy's proportions shifted, the same cells would give 0.91 J/m², or less if those elements reacted in turn"]}, "run_times": ["structure search with the learned potential PET-MAD, 2 runs (186 to 260 atoms): 755 to 1,751 s each on 16 vCPUs (AMD EPYC, Intel Xeon).", "r²SCAN relaxation in our DFT code (186 atoms): 515 s on 16 vCPUs (Intel Xeon).", "r²SCAN single point in our DFT code (186 atoms): 377 s on 60 vCPUs (AMD EPYC)."]}